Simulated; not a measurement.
{"formula": "NiCu2Zn", "space_group": "P4/mmm", "property": "shifts of the vibrations at Γ with pressure", "method": {"name": "harmonic modes at Γ, from force constants by perturbation theory in r²SCAN, in cells with 2% less and more volume, with the shape and atoms relaxed", "program": "The DFT code, with our own scripts for the modes and their slopes", "known_error": "In our only test on a metal, Sb, the slope was nearly twice the measured one, while in 14 insulators without moments, half of 62 measured slopes, all under 10 cm⁻¹ per GPa, were met within 0.4."}, "notes": ["A Grüneisen parameter is −d ln ν/d ln V, and a slope is that times the frequency over the bulk modulus, both at zero pressure and 0 K.", "In our tests, two codes' Grüneisen parameters differed by up to 0.15 for lines above 170 cm⁻¹, and mostly by up to 0.4 for those from 90 to 150, and none under 90 was compared. For a line near 90 cm⁻¹ that pressure softens fast, they were −5.9 and −4.4.", "In our tests on 20 non-magnetic metals in r²SCAN, 1.5 times the k-points along each axis changed the highest line's Grüneisen parameter by 3% or less in 18, and by 10 and 14% in the other two.", "The k-points can move a metal's low modes far: in our tests a denser mesh raised one by half in one metal, and made a large imaginary one real in another."], "caution": "Some of these results are doubtful; see the notes after them.", "values": {"highest_mode_slope_cm-1_per_GPa": 3.6, "highest_mode_gruneisen_parameter": 2.28, "least_gruneisen_parameter_of_modes_from_50_cm-1": 1.81, "modes": [{"frequency_cm-1": 169, "symmetry": "Eu", "allowed_in": "infrared", "gruneisen_parameter": 2.0, "slope_cm-1_per_GPa": 2.0, "kinetic_energy_and_motion": "Cu 49%, Zn 47%"}, {"frequency_cm-1": 175, "symmetry": "B2u", "allowed_in": "neither Raman nor infrared", "gruneisen_parameter": 2.04, "slope_cm-1_per_GPa": 2.1, "kinetic_energy_and_motion": "Cu 100%"}, {"frequency_cm-1": 184, "symmetry": "A2u", "allowed_in": "infrared", "gruneisen_parameter": 1.83, "slope_cm-1_per_GPa": 2.0, "kinetic_energy_and_motion": "Zn 52%, Ni 47%"}, {"frequency_cm-1": 204, "symmetry": "Eu", "allowed_in": "infrared", "gruneisen_parameter": 1.81, "slope_cm-1_per_GPa": 2.2, "kinetic_energy_and_motion": "Cu 53%, Ni 43%"}, {"frequency_cm-1": 258, "symmetry": "A2u", "allowed_in": "infrared", "gruneisen_parameter": 2.31, "slope_cm-1_per_GPa": 3.6, "kinetic_energy_and_motion": "Cu 49%, Ni 29%, Zn 22%"}, {"frequency_cm-1": 261, "symmetry": "Eu", "allowed_in": "infrared", "gruneisen_parameter": 2.28, "slope_cm-1_per_GPa": 3.6, "kinetic_energy_and_motion": "Cu 47%, Ni 29%, Zn 24%"}], "bulk_modulus_GPa": 167, "percent_change_of_axes_for_1_percent_of_volume": {"a": 0.33, "c": 0.34}}, "structure": {"cell": {"a": 3.543, "c": 3.665}, "sites": [["Ni", "1a", 0, 0, 0], ["Cu", "2e", 0, 0.5, 0.5], ["Zn", "1c", 0.5, 0.5, 0]], "relaxed_in": "r²SCAN", "starting_structure": "a measured one from the Crystallography Open Database"}, "ground_state": {"method": "r²SCAN", "program": "dft", "energy_above_hull_meV_per_atom": 6, "magnetic_order": "none"}, "notes_on_the_results": {"notes": ["If it's really a metal, free electrons largely hide the infrared lines.", "A separate calculation of its harmonic spectrum, by frozen waves, found no imaginary mode at its own wavevectors."]}, "run_times": {"this_property": ["r²SCAN relaxation in a fixed cell, 7 runs (4 atoms, 4,394 k-points, 1 step): 8 to 11 s each on 16 vCPUs (AMD EPYC), summing to 65 s.", "r²SCAN DFPT Γ-point phonons with their ground state, 3 runs (4 atoms, 4,356 k-points): 7.0 to 8.3 min each on 16 vCPUs (AMD EPYC), summing to 23 min.", "Together these used 6.5 vCPU-hours."]}}